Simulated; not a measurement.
{"formula": "C14H14O2S", "space_group": "Pc", "property": "band gap", "method": {"name": "HSE06, without phonons or spin–orbit coupling, but for the values that name the coupling", "program": "dft", "known_error": "In our tests on crystals of molecules or rare-gas atoms, HSE06's gap was 2 to 4.6 eV narrower than our G₀W₀'s and 3.8 narrower than one measured band gap, though 0.3 above one edge of absorption."}, "notes": ["HSE06's band edges were sought on its k-mesh, at points where the ground state's bands lie at or near their edges, and where its own levels pointed to a narrower gap. So a place that symmetry doesn't fix is usually taken from those bands, and is only rough.", "Coordinates of k are in the reciprocal axes of the conventional cell."], "values": {"band_gap_eV": 4.78, "gap_type": "indirect", "valence_top_at": "Γ", "conduction_bottom_at": "near k = (0.29, 0.46, −0.06)", "least_direct_gap_eV": 4.82, "least_direct_gap_at": "Γ", "band_gap_with_spin_orbit_eV": 4.78}, "structure": {"cell": {"a": 7.369, "b": 5.574, "c": 15.409, "beta": 116.84}, "sites": [["C", "2a", 0, 0.0057, 0], ["C", "2a", 0.0416, 0.1711, 0.4477], ["C", "2a", 0.0524, 0.0337, 0.5974], ["C", "2a", 0.1359, 0.3856, 0.4909], ["C", "2a", 0.1454, 0.2481, 0.6415], ["C", "2a", 0.1877, 0.4223, 0.5885], ["C", "2a", 0.4923, 0.1226, 0.9906], ["C", "2a", 0.5482, 0.3256, 0.9559], ["C", "2a", 0.5472, 0.0994, 0.0892], ["C", "2a", 0.5713, 0.1331, 0.2884], ["C", "2a", 0.6619, 0.5042, 0.0206], ["C", "2a", 0.6588, 0.2802, 0.1542], ["C", "2a", 0.717, 0.4816, 0.119], ["C", "2a", 0.7186, 0.2661, 0.2614], ["H", "2a", 0.0204, 0.1022, 0.1389], ["H", "2a", 0.1684, 0.5199, 0.4489], ["H", "2a", 0.1811, 0.2805, 0.7169], ["H", "2a", 0.2596, 0.4106, 0.1224], ["H", "2a", 0.4051, 0.0186, 0.4407], ["H", "2a", 0.4235, 0.2219, 0.2572], ["H", "2a", 0.5023, 0.345, 0.8787], ["H", "2a", 0.5008, 0.0597, 0.6144], ["H", "2a", 0.5495, 0.0511, 0.7619], ["H", "2a", 0.6265, 0.1273, 0.3669], ["H", "2a", 0.7081, 0.3371, 0.4951], ["H", "2a", 0.7491, 0.4477, 0.292], ["H", "2a", 0.8044, 0.3783, 0.6693], ["H", "2a", 0.9278, 0.1714, 0.9647], ["O", "2a", 0.1086, 0.2553, 0.2978], ["O", "2a", 0.9441, 0.1314, 0.8038], ["S", "2a", 0.9691, 0.1245, 0.3229]], "relaxed_in": "r²SCAN+rVV10", "starting_structure": "a measured one from the Crystallography Open Database"}, "ground_state": {"method": "r²SCAN+rVV10", "program": "dft", "energy_above_hull_meV_per_atom": 171, "band_gap_eV": 4.02, "magnetic_order": "none"}, "notes_on_the_results": {"notes": ["Spin–orbit coupling doesn't change the gap in r²SCAN on this structure, and so is taken not to change HSE06's.", "The remaining notes are on the crystal's structure and ground state.", "Its volume ends 5% smaller than in the measured structure from which it began. The calculation leaves out thermal and zero-point expansion."]}, "run_times": {"this_property": ["HSE06 single point with band energies (62 atoms, 12 k-points, bands at 9 k-points): 44 s on 16 vCPUs (Intel Xeon).", "r²SCAN single point, 2 runs (62 atoms): 12 s (18 k-points) and 36 s (80 k-points) on 16 vCPUs (Intel Xeon).", "r²SCAN single point with band energies, 2 runs (62 atoms, 18 k-points): 23 s (bands at 34 k-points) and 33 s (bands at 49 k-points) on 16 vCPUs (Intel Xeon).", "r²SCAN+SOC single point with band energies (62 atoms, 18 k-points, with a search for the band edges over many further k-points): 2.9 min on 16 vCPUs (Intel Xeon).", "Together these used 86 vCPU-minutes.", "Of these, the runs added for a study of the band edges with spin–orbit coupling (methods run: r²SCAN, r²SCAN+SOC) used 74 vCPU-minutes.", "A calculation may also rest on runs that weren't added for it."]}}